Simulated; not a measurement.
{"formula": "Ba2NiRhO6", "space_group": "Fm-3m", "property": "surface energy and band edges", "of": {"face": "(1 0 0)", "terminations": ["Ba2O2, with NiRhO4 at 2.01 Å beneath it as cut", "NiRhO4, with Ba2O2 at 2.01 Å beneath it as cut"], "pattern": "1 of 2 that end so"}, "method": {"name": "r²SCAN+U (U = 2.4 eV on Ni) on a slab, with HSE06 for the band edges that are marked so", "program": "dft"}, "notes": ["The cut breaks 24.9 Ba–O (2.84 Å), 3.1 Ni–O (2.06 Å) and 3.1 Rh–O (1.95 Å) bonds per nm², for the two new faces together.", "The slab's two sides differ, so its energy and stress are their means, and any pair of numbers is in the order of the terminations.", "With a U, the d or f electrons at a face may have several states, and no other was sought.", "The slab is bare and stoichiometric. A learned potential (PET-OMat) chose its cut and starting positions, from which r²SCAN+U relaxed it, with its middle held.", "The remaining notes are on the crystal's structure and ground state.", "r²SCAN+U can choose the wrong magnetic order, or give one to a crystal that really has none."], "caution": "Some of these results are doubtful; see the notes after them.", "values": {"mean_surface_energy_J_per_m2": null, "ionisation_energy_eV": null, "electron_affinity_eV": null}, "structure": {"cell": {"a": 8.026}, "sites": [["Ba", "8c", 0.25, 0.25, 0.25], ["Ni", "4a", 0, 0, 0], ["Rh", "4b", 0.5, 0.5, 0.5], ["O", "24e", 0.2581, 0, 0]], "relaxed_in": "r²SCAN+U (U = 2.4 eV on Ni)", "starting_structure": "a calculated one from the Alexandria database", "slab": {"atoms": 80, "thickness_A": 32.2, "surface_cell": {"a": 5.67, "b": 5.67, "gamma": 90.0}}}, "ground_state": {"method": "r²SCAN+U", "program": "dft", "energy_above_hull_meV_per_atom": 19, "magnetic_order": "antiferromagnetic"}, "notes_on_the_results": {"notes": ["The slab, or the cell that it's set against, may not have kept the crystal's state of spins and orbitals, since the slab has under a quarter of that cell's gap. So its figures are unreliable, and none is given as a value.", "The remaining notes are on the crystal's structure and ground state.", "In its magnetic order, a distortion shifts atoms by up to 0.01 Å, which is averaged out in the structure that is given.", "The crystal has moments on Rh, which has no U, and in our tests on such compounds the gap in r²SCAN+U was typically a third of HSE06's.", "The ground state leaves out spin–orbit coupling, which is strong on Rh, and can change or remove the moments, and with them the order and any gap."], "on_the_method": {"known_error": "None applies, since it gives no value."}}, "run_times": {"this_property": ["The learned potential PET-OMat, first guess at the structure, which DFT may not use (40 atoms): 14 s on 4 vCPUs (AMD EPYC).", "The learned potential PET-OMat, screening and relaxations of candidate slabs, 4 runs: from 62 s (at most 96 atoms, 1 face) to 6.5 min (at most 200 atoms, 4 faces) on 16 vCPUs, summing to 12 min.", "r²SCAN+U single point, 2 runs (200 atoms, spin-polarised, cell with vacuum): 13 min (10 k-points) and 18 min (30 k-points) on 32 vCPUs (Intel Xeon).", "r²SCAN+U single point, 21 runs (spin-polarised): from 18 s (40 atoms, 75 k-points) to 18 min (200 atoms, 10 k-points, cell with vacuum) on 16 vCPUs, summing to 57 min.", "r²SCAN+U relaxation in a fixed cell, 10 runs (spin-polarised, cell with vacuum): from 39 s (40 atoms, 16 k-points, 5 steps) to 11 min (200 atoms, 8 k-points, 5 steps) on 16 vCPUs, summing to 39 min.", "r²SCAN+U single point with band energies, 4 runs (spin-polarised): from 15 s (40 atoms, 36 k-points, bands at 1 k-point) to 14 min (200 atoms, 10 k-points, bands at 13 k-points, cell with vacuum) on 16 vCPUs (AMD EPYC), summing to 28 min.", "r²SCAN+U single point with band energies (40 atoms, 16 k-points, bands at 1 k-point, spin-polarised): 29 s on 4 vCPUs (AMD EPYC).", "HSE06 single point with band energies (40 atoms, 16 k-points, bands at 2 k-points, spin-polarised): 42 s on 32 vCPUs (AMD EPYC).", "HSE06 single point, 4 runs (spin-polarised, cell with vacuum): from 4.1 min (40 atoms, 16 k-points) to 14 min (120 atoms, 3 k-points) on 16 vCPUs (AMD EPYC), summing to 31 min.", "Together these used 61 vCPU-hours.", "These runs were for 5 cuts of its faces together."]}}